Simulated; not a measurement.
{"formula": "Ga4SnSb2Se", "space_group": "I-42m", "property": "self-trapping of a carrier as a small polaron", "of": {"carrier": "hole"}, "method": {"name": "r²SCAN+rVV10 supercell at one k-point, searched from several distortions in PBEsol, with the carrier's self-interaction avoided by taking its energy from an orbital of the distorted, neutral cell and its forces from a run with a twentieth of it", "program": "VASP 6.6.1, with our DFT code for the permittivities", "known_error": "In 34 cases in oxides and halides, of which only three were free holes, it agreed with measurement on whether a carrier traps itself."}, "notes": ["The values leave out spin–orbit coupling.", "The remaining notes are on the crystal's structure and ground state.", "The ground state's two gaps alone don't show whether spin–orbit coupling has inverted the bands.", "With spin–orbit coupling a gap in r²SCAN+rVV10 is usually too narrow, unless the bands are inverted, so it needn't be nearer the real one than the gap without."], "caution": "The crystal's structure or ground state is in some doubt; see the notes after the results.", "structure": {"cell": {"a": 6.032, "c": 12.081}, "sites": [["Ga", "8i", 0.2473, 0.2473, 0.3778], ["Sn", "2a", 0, 0, 0], ["Sb", "4d", 0, 0.5, 0.25], ["Se", "2b", 0, 0, 0.5]], "relaxed_in": "r²SCAN+rVV10", "starting_structure": "a calculated one from the Alexandria database"}, "values": {"trapping_energy_eV": 0.0}, "ground_state": {"method": "r²SCAN+rVV10", "program": "our DFT code", "energy_above_hull_meV_per_atom": 47, "magnetic_order": "none"}, "notes_on_the_results": {"notes": ["The supercell has 48 atoms, and its images lie 11.3 Å apart. In that cell, at one mean-value k-point, away from Γ, VASP relaxed five starting distortions with PBEsol, in which none bound the hole, and then the likeliest of them with r²SCAN+rVV10. In r²SCAN+rVV10, at that k-point, the undistorted cell's highest filled orbital is 37% on Ga, 30% on Sb, 25% on Sn and 8% on Se, counting only what lies within spheres about the atoms.", "No self-trapped hole was found. From the likeliest starting structure it spread too far to count as localised in both functionals, even when the forces that it exerts on the atoms were artificially increased. So the trapping energy is given as 0. A large polaron, wider than the cell, isn't ruled out.", "A starting distortion around a single atom was calculated for Ga, Sn, Sb and Se.", "The remaining notes are on the crystal's structure and ground state.", "In r²SCAN+rVV10, a gap as narrow as this crystal's is often half the real one, or less."]}, "run_times": {"this_property": ["Our DFT code, r²SCAN single point, 2 runs (8 atoms): 7 s (75 k-points) and 12 s (200 k-points) on 4 vCPUs (AMD EPYC).", "Our DFT code, r²SCAN single point with band energies, 3 runs (8 atoms, 5×5×5 k-mesh): from 8 s (bands at 3 k-points) to 19 s (bands at 70 k-points) on 4 vCPUs (AMD EPYC), summing to 38 s.", "Our DFT code, r²SCAN DFPT permittivity and Born charges with their ground state (8 atoms, 75 k-points): 9.6 min on 4 vCPUs (AMD EPYC 9R45).", "Our DFT code, r²SCAN DFPT Γ-point phonons with their ground state (8 atoms, 75 k-points): 12 min on 16 vCPUs (AMD EPYC)."]}}